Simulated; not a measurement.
{"formula": "BaGeOF4", "space_group": "Pbcm", "property": "shifts of the vibrations at Γ with pressure", "method": {"name": "harmonic modes at Γ, from force constants by perturbation theory in r²SCAN, in cells with 2% less and more volume, with the shape and atoms relaxed", "program": "The DFT code, with our own scripts for the modes and their slopes", "known_error": "In our tests on 14 insulators without moments, half of 62 measured slopes, all under 10 cm⁻¹ per GPa, were met within 0.4, and nine in ten within 1.1."}, "notes": ["A Grüneisen parameter is −d ln ν/d ln V, and a slope is that times the frequency over the bulk modulus, both at zero pressure and 0 K.", "Under 50 cm⁻¹ neither a Grüneisen parameter nor a slope counts as a value, since a small error in the forces can change them much.", "In our tests, two codes' Grüneisen parameters differed by up to 0.15 for lines above 170 cm⁻¹, and mostly by up to 0.4 for those from 90 to 150, and none under 90 was compared. For a line near 90 cm⁻¹ that pressure softens fast, they were −5.9 and −4.4.", "Polar modes are taken at their transverse frequencies.", "The remaining notes are on the crystal's structure and ground state.", "The gap of a halide in r²SCAN is typically 25 to 35% too narrow, by our tests."], "values": {"highest_mode_slope_cm-1_per_GPa": 7.1, "highest_mode_gruneisen_parameter": 0.56, "least_gruneisen_parameter_of_modes_from_50_cm-1": 0.1, "modes": [{"frequency_cm-1": 44, "symmetry": "Ag", "allowed_in": "Raman", "gruneisen_parameter": null, "slope_cm-1_per_GPa": null, "kinetic_energy_and_motion": "Ba 45%, Ge 27%, F 23%"}, {"frequency_cm-1": 49, "symmetry": "B2g", "allowed_in": "Raman", "gruneisen_parameter": null, "slope_cm-1_per_GPa": null, "kinetic_energy_and_motion": "Ge 34%, Ba 30%, F 27%"}, {"frequency_cm-1": 66, "symmetry": "Au", "allowed_in": "neither Raman nor infrared", "gruneisen_parameter": 1.6, "slope_cm-1_per_GPa": 1.6, "kinetic_energy_and_motion": "Ba 91%"}, {"frequency_cm-1": 68, "symmetry": "B2g", "allowed_in": "Raman", "gruneisen_parameter": 0.1, "slope_cm-1_per_GPa": 0.1, "kinetic_energy_and_motion": "F 56%, Ba 41%"}, {"frequency_cm-1": 73, "symmetry": "B1u", "allowed_in": "infrared", "gruneisen_parameter": 0.8, "slope_cm-1_per_GPa": 0.9, "kinetic_energy_and_motion": "F 54%, Ba 36%"}, {"frequency_cm-1": 77, "symmetry": "B2u", "allowed_in": "infrared", "gruneisen_parameter": 2.0, "slope_cm-1_per_GPa": 2.3, "kinetic_energy_and_motion": "Ba 88%"}, {"frequency_cm-1": 83, "symmetry": "B3g", "allowed_in": "Raman", "gruneisen_parameter": 1.9, "slope_cm-1_per_GPa": 2.4, "kinetic_energy_and_motion": "Ba 85%"}, {"frequency_cm-1": 87, "symmetry": "B1g", "allowed_in": "Raman", "gruneisen_parameter": 2.3, "slope_cm-1_per_GPa": 3.0, "kinetic_energy_and_motion": "Ba 76%"}, {"frequency_cm-1": 92, "symmetry": "Ag", "allowed_in": "Raman", "gruneisen_parameter": 1.0, "slope_cm-1_per_GPa": 1.4, "kinetic_energy_and_motion": "Ba 69%, F 18%"}, {"frequency_cm-1": 100, "symmetry": "B1g", "allowed_in": "Raman", "gruneisen_parameter": 2.9, "slope_cm-1_per_GPa": 4.3, "kinetic_energy_and_motion": "Ba 80%"}, {"frequency_cm-1": 107, "symmetry": "B2u", "allowed_in": "infrared", "gruneisen_parameter": 3.7, "slope_cm-1_per_GPa": 5.8, "kinetic_energy_and_motion": "F 54%, Ba 25%, Ge 16%"}, {"frequency_cm-1": 107, "symmetry": "B1u", "allowed_in": "infrared", "gruneisen_parameter": 2.4, "slope_cm-1_per_GPa": 3.9, "kinetic_energy_and_motion": "F 67%, O 30%"}, {"frequency_cm-1": 109, "symmetry": "B1g", "allowed_in": "Raman", "gruneisen_parameter": 3.0, "slope_cm-1_per_GPa": 4.9, "kinetic_energy_and_motion": "F 55%, Ba 24%, Ge 18%"}, {"frequency_cm-1": 109, "symmetry": "B3u", "allowed_in": "infrared", "gruneisen_parameter": 2.3, "slope_cm-1_per_GPa": 3.8, "kinetic_energy_and_motion": "Ba 50%, F 27%, Ge 16%"}, {"frequency_cm-1": 116, "symmetry": "B2g", "allowed_in": "Raman", "gruneisen_parameter": 2.6, "slope_cm-1_per_GPa": 4.5, "kinetic_energy_and_motion": "F 67%, O 27%"}, {"frequency_cm-1": 117, "symmetry": "Ag", "allowed_in": "Raman", "gruneisen_parameter": 2.9, "slope_cm-1_per_GPa": 5.0, "kinetic_energy_and_motion": "Ba 59%, F 25%"}, {"frequency_cm-1": 118, "symmetry": "Au", "allowed_in": "neither Raman nor infrared", "gruneisen_parameter": 0.8, "slope_cm-1_per_GPa": 1.4, "kinetic_energy_and_motion": "F 88%"}, {"frequency_cm-1": 122, "symmetry": "B3g", "allowed_in": "Raman", "gruneisen_parameter": 1.0, "slope_cm-1_per_GPa": 1.8, "kinetic_energy_and_motion": "F 77%"}, {"frequency_cm-1": 129, "symmetry": "B3u", "allowed_in": "infrared", "gruneisen_parameter": 1.3, "slope_cm-1_per_GPa": 2.5, "kinetic_energy_and_motion": "Ba 95%"}, {"frequency_cm-1": 136, "symmetry": "B1g", "allowed_in": "Raman", "gruneisen_parameter": 1.5, "slope_cm-1_per_GPa": 3.1, "kinetic_energy_and_motion": "Ge 43%, F 38%, Ba 16%"}, {"frequency_cm-1": 143, "symmetry": "B2u", "allowed_in": "infrared", "gruneisen_parameter": 2.4, "slope_cm-1_per_GPa": 5.1, "kinetic_energy_and_motion": "F 41%, Ba 41%, Ge 17%"}, {"frequency_cm-1": 154, "symmetry": "B2g", "allowed_in": "Raman", "gruneisen_parameter": 2.7, "slope_cm-1_per_GPa": 6.2, "kinetic_energy_and_motion": "F 60%, Ba 22%"}, {"frequency_cm-1": 160, "symmetry": "B3u", "allowed_in": "infrared", "gruneisen_parameter": 1.8, "slope_cm-1_per_GPa": 4.3, "kinetic_energy_and_motion": "F 83%"}, {"frequency_cm-1": 162, "symmetry": "B1u", "allowed_in": "infrared", "gruneisen_parameter": 2.4, "slope_cm-1_per_GPa": 5.8, "kinetic_energy_and_motion": "F 65%, Ba 18%, Ge 15%"}, {"frequency_cm-1": 164, "symmetry": "Ag", "allowed_in": "Raman", "gruneisen_parameter": 2.0, "slope_cm-1_per_GPa": 4.9, "kinetic_energy_and_motion": "F 72%, Ba 23%"}, {"frequency_cm-1": 186, "symmetry": "B3g", "allowed_in": "Raman", "gruneisen_parameter": 2.1, "slope_cm-1_per_GPa": 5.8, "kinetic_energy_and_motion": "F 93%"}, {"frequency_cm-1": 198, "symmetry": "Au", "allowed_in": "neither Raman nor infrared", "gruneisen_parameter": 2.31, "slope_cm-1_per_GPa": 6.8, "kinetic_energy_and_motion": "F 89%"}, {"frequency_cm-1": 203, "symmetry": "B2u", "allowed_in": "infrared", "gruneisen_parameter": 0.64, "slope_cm-1_per_GPa": 1.9, "kinetic_energy_and_motion": "F 70%, Ge 23%"}, {"frequency_cm-1": 203, "symmetry": "B1g", "allowed_in": "Raman", "gruneisen_parameter": 0.66, "slope_cm-1_per_GPa": 2.0, "kinetic_energy_and_motion": "F 69%, Ge 25%"}, {"frequency_cm-1": 221, "symmetry": "Ag", "allowed_in": "Raman", "gruneisen_parameter": 0.86, "slope_cm-1_per_GPa": 2.8, "kinetic_energy_and_motion": "F 77%, Ge 20%"}, {"frequency_cm-1": 222, "symmetry": "B3u", "allowed_in": "infrared", "gruneisen_parameter": 0.86, "slope_cm-1_per_GPa": 2.8, "kinetic_energy_and_motion": "F 79%, Ge 18%"}, {"frequency_cm-1": 231, "symmetry": "B2g", "allowed_in": "Raman", "gruneisen_parameter": 0.77, "slope_cm-1_per_GPa": 2.6, "kinetic_energy_and_motion": "F 77%"}, {"frequency_cm-1": 235, "symmetry": "B1u", "allowed_in": "infrared", "gruneisen_parameter": 1.02, "slope_cm-1_per_GPa": 3.6, "kinetic_energy_and_motion": "F 76%, O 16%"}, {"frequency_cm-1": 241, "symmetry": "Au", "allowed_in": "neither Raman nor infrared", "gruneisen_parameter": 0.87, "slope_cm-1_per_GPa": 3.1, "kinetic_energy_and_motion": "F 85%"}, {"frequency_cm-1": 248, "symmetry": "B3g", "allowed_in": "Raman", "gruneisen_parameter": 0.88, "slope_cm-1_per_GPa": 3.2, "kinetic_energy_and_motion": "F 83%"}, {"frequency_cm-1": 255, "symmetry": "B2u", "allowed_in": "infrared", "gruneisen_parameter": 0.46, "slope_cm-1_per_GPa": 1.8, "kinetic_energy_and_motion": "F 84%"}, {"frequency_cm-1": 260, "symmetry": "B3u", "allowed_in": "infrared", "gruneisen_parameter": 0.32, "slope_cm-1_per_GPa": 1.2, "kinetic_energy_and_motion": "F 66%, Ge 31%"}, {"frequency_cm-1": 262, "symmetry": "Ag", "allowed_in": "Raman", "gruneisen_parameter": 0.47, "slope_cm-1_per_GPa": 1.8, "kinetic_energy_and_motion": "F 74%, Ge 23%"}, {"frequency_cm-1": 263, "symmetry": "B1g", "allowed_in": "Raman", "gruneisen_parameter": 0.42, "slope_cm-1_per_GPa": 1.6, "kinetic_energy_and_motion": "F 80%"}, {"frequency_cm-1": 304, "symmetry": "B1u", "allowed_in": "infrared", "gruneisen_parameter": 1.07, "slope_cm-1_per_GPa": 4.8, "kinetic_energy_and_motion": "F 80%, O 17%"}, {"frequency_cm-1": 310, "symmetry": "B2g", "allowed_in": "Raman", "gruneisen_parameter": 1.12, "slope_cm-1_per_GPa": 5.2, "kinetic_energy_and_motion": "F 73%, O 21%"}, {"frequency_cm-1": 311, "symmetry": "Au", "allowed_in": "neither Raman nor infrared", "gruneisen_parameter": 0.85, "slope_cm-1_per_GPa": 3.9, "kinetic_energy_and_motion": "F 85%"}, {"frequency_cm-1": 318, "symmetry": "B2u", "allowed_in": "infrared", "gruneisen_parameter": 0.11, "slope_cm-1_per_GPa": 0.5, "kinetic_energy_and_motion": "F 54%, Ge 44%"}, {"frequency_cm-1": 321, "symmetry": "B3g", "allowed_in": "Raman", "gruneisen_parameter": 0.98, "slope_cm-1_per_GPa": 4.7, "kinetic_energy_and_motion": "F 89%"}, {"frequency_cm-1": 337, "symmetry": "B3u", "allowed_in": "infrared", "gruneisen_parameter": 0.28, "slope_cm-1_per_GPa": 1.4, "kinetic_energy_and_motion": "F 76%, Ge 20%"}, {"frequency_cm-1": 340, "symmetry": "B1g", "allowed_in": "Raman", "gruneisen_parameter": 0.14, "slope_cm-1_per_GPa": 0.7, "kinetic_energy_and_motion": "F 71%, Ge 27%"}, {"frequency_cm-1": 341, "symmetry": "B1u", "allowed_in": "infrared", "gruneisen_parameter": 0.63, "slope_cm-1_per_GPa": 3.2, "kinetic_energy_and_motion": "F 41%, O 32%, Ge 27%"}, {"frequency_cm-1": 345, "symmetry": "Ag", "allowed_in": "Raman", "gruneisen_parameter": 0.28, "slope_cm-1_per_GPa": 1.4, "kinetic_energy_and_motion": "F 79%, Ge 17%"}, {"frequency_cm-1": 347, "symmetry": "B2g", "allowed_in": "Raman", "gruneisen_parameter": 0.68, "slope_cm-1_per_GPa": 3.5, "kinetic_energy_and_motion": "F 49%, O 28%, Ge 23%"}, {"frequency_cm-1": 352, "symmetry": "B2u", "allowed_in": "infrared", "gruneisen_parameter": 0.4, "slope_cm-1_per_GPa": 2.1, "kinetic_energy_and_motion": "F 71%, Ge 27%"}, {"frequency_cm-1": 370, "symmetry": "B1g", "allowed_in": "Raman", "gruneisen_parameter": 0.51, "slope_cm-1_per_GPa": 2.8, "kinetic_energy_and_motion": "F 86%"}, {"frequency_cm-1": 377, "symmetry": "Au", "allowed_in": "neither Raman nor infrared", "gruneisen_parameter": 0.2, "slope_cm-1_per_GPa": 1.1, "kinetic_energy_and_motion": "F 48%, Ge 46%"}, {"frequency_cm-1": 379, "symmetry": "B3g", "allowed_in": "Raman", "gruneisen_parameter": 0.21, "slope_cm-1_per_GPa": 1.2, "kinetic_energy_and_motion": "F 48%, Ge 45%"}, {"frequency_cm-1": 386, "symmetry": "Ag", "allowed_in": "Raman", "gruneisen_parameter": 0.37, "slope_cm-1_per_GPa": 2.1, "kinetic_energy_and_motion": "F 70%, Ge 29%"}, {"frequency_cm-1": 401, "symmetry": "B1u", "allowed_in": "infrared", "gruneisen_parameter": 0.96, "slope_cm-1_per_GPa": 5.7, "kinetic_energy_and_motion": "F 87%; stretches Ge–F"}, {"frequency_cm-1": 402, "symmetry": "Au", "allowed_in": "neither Raman nor infrared", "gruneisen_parameter": 0.86, "slope_cm-1_per_GPa": 5.1, "kinetic_energy_and_motion": "F 79%, O 19%; stretches Ge–F"}, {"frequency_cm-1": 407, "symmetry": "B3u", "allowed_in": "infrared", "gruneisen_parameter": 0.46, "slope_cm-1_per_GPa": 2.8, "kinetic_energy_and_motion": "F 80%, Ge 18%"}, {"frequency_cm-1": 410, "symmetry": "B1g", "allowed_in": "Raman", "gruneisen_parameter": 0.36, "slope_cm-1_per_GPa": 2.2, "kinetic_energy_and_motion": "F 94%; stretches Ge–F"}, {"frequency_cm-1": 415, "symmetry": "B3g", "allowed_in": "Raman", "gruneisen_parameter": 0.82, "slope_cm-1_per_GPa": 5.0, "kinetic_energy_and_motion": "F 72%, O 27%; stretches Ge–F"}, {"frequency_cm-1": 418, "symmetry": "Ag", "allowed_in": "Raman", "gruneisen_parameter": 0.3, "slope_cm-1_per_GPa": 1.9, "kinetic_energy_and_motion": "F 96%; stretches Ge–F"}, {"frequency_cm-1": 422, "symmetry": "B2g", "allowed_in": "Raman", "gruneisen_parameter": 0.94, "slope_cm-1_per_GPa": 5.9, "kinetic_energy_and_motion": "F 87%; stretches Ge–F"}, {"frequency_cm-1": 425, "symmetry": "B2u", "allowed_in": "infrared", "gruneisen_parameter": 0.62, "slope_cm-1_per_GPa": 3.9, "kinetic_energy_and_motion": "F 73%, O 26%; stretches Ge–F"}, {"frequency_cm-1": 437, "symmetry": "B2u", "allowed_in": "infrared", "gruneisen_parameter": 0.55, "slope_cm-1_per_GPa": 3.6, "kinetic_energy_and_motion": "O 53%, F 43%"}, {"frequency_cm-1": 437, "symmetry": "B3u", "allowed_in": "infrared", "gruneisen_parameter": 0.42, "slope_cm-1_per_GPa": 2.8, "kinetic_energy_and_motion": "F 96%; stretches Ge–F"}, {"frequency_cm-1": 448, "symmetry": "B1g", "allowed_in": "Raman", "gruneisen_parameter": 0.71, "slope_cm-1_per_GPa": 4.7, "kinetic_energy_and_motion": "O 77%, F 17%"}, {"frequency_cm-1": 492, "symmetry": "Au", "allowed_in": "neither Raman nor infrared", "gruneisen_parameter": 0.65, "slope_cm-1_per_GPa": 4.7, "kinetic_energy_and_motion": "O 57%, Ge 25%, F 18%"}, {"frequency_cm-1": 495, "symmetry": "B3g", "allowed_in": "Raman", "gruneisen_parameter": 0.67, "slope_cm-1_per_GPa": 4.9, "kinetic_energy_and_motion": "O 50%, Ge 26%, F 24%"}, {"frequency_cm-1": 512, "symmetry": "Ag", "allowed_in": "Raman", "gruneisen_parameter": 0.38, "slope_cm-1_per_GPa": 2.9, "kinetic_energy_and_motion": "O 66%, Ge 24%"}, {"frequency_cm-1": 513, "symmetry": "B3u", "allowed_in": "infrared", "gruneisen_parameter": 0.38, "slope_cm-1_per_GPa": 2.9, "kinetic_energy_and_motion": "O 63%, Ge 25%"}, {"frequency_cm-1": 513, "symmetry": "B2u", "allowed_in": "infrared", "gruneisen_parameter": 0.57, "slope_cm-1_per_GPa": 4.3, "kinetic_energy_and_motion": "F 88%; stretches Ge–F"}, {"frequency_cm-1": 550, "symmetry": "B3u", "allowed_in": "infrared", "gruneisen_parameter": 0.54, "slope_cm-1_per_GPa": 4.4, "kinetic_energy_and_motion": "F 66%, Ge 25%; stretches Ge–F"}, {"frequency_cm-1": 552, "symmetry": "B1g", "allowed_in": "Raman", "gruneisen_parameter": 0.64, "slope_cm-1_per_GPa": 5.2, "kinetic_energy_and_motion": "F 90%; stretches Ge–F"}, {"frequency_cm-1": 552, "symmetry": "Ag", "allowed_in": "Raman", "gruneisen_parameter": 0.6, "slope_cm-1_per_GPa": 4.9, "kinetic_energy_and_motion": "F 70%, Ge 22%; stretches Ge–F"}, {"frequency_cm-1": 565, "symmetry": "B2u", "allowed_in": "infrared", "gruneisen_parameter": 0.73, "slope_cm-1_per_GPa": 6.1, "kinetic_energy_and_motion": "F 84%, Ge 15%; stretches Ge–F"}, {"frequency_cm-1": 583, "symmetry": "B1g", "allowed_in": "Raman", "gruneisen_parameter": 0.63, "slope_cm-1_per_GPa": 5.4, "kinetic_energy_and_motion": "F 71%, Ge 24%; stretches Ge–F"}, {"frequency_cm-1": 591, "symmetry": "Ag", "allowed_in": "Raman", "gruneisen_parameter": 0.61, "slope_cm-1_per_GPa": 5.4, "kinetic_energy_and_motion": "F 86%; stretches Ge–F"}, {"frequency_cm-1": 592, "symmetry": "B3u", "allowed_in": "infrared", "gruneisen_parameter": 0.62, "slope_cm-1_per_GPa": 5.4, "kinetic_energy_and_motion": "F 86%; stretches Ge–F"}, {"frequency_cm-1": 699, "symmetry": "B1u", "allowed_in": "infrared", "gruneisen_parameter": 0.62, "slope_cm-1_per_GPa": 6.4, "kinetic_energy_and_motion": "O 88%; stretches Ge–O"}, {"frequency_cm-1": 699, "symmetry": "B2g", "allowed_in": "Raman", "gruneisen_parameter": 0.62, "slope_cm-1_per_GPa": 6.5, "kinetic_energy_and_motion": "O 87%; stretches Ge–O"}, {"frequency_cm-1": 836, "symmetry": "B2u", "allowed_in": "infrared", "gruneisen_parameter": 0.56, "slope_cm-1_per_GPa": 6.9, "kinetic_energy_and_motion": "O 93%; stretches Ge–O"}, {"frequency_cm-1": 851, "symmetry": "B1g", "allowed_in": "Raman", "gruneisen_parameter": 0.56, "slope_cm-1_per_GPa": 7.1, "kinetic_energy_and_motion": "O 92%; stretches Ge–O"}], "bulk_modulus_GPa": 67, "percent_change_of_axes_for_1_percent_of_volume": {"a": 0.59, "b": 0.21, "c": 0.2}}, "structure": {"cell": {"a": 5.304, "b": 13.34, "c": 5.34}, "sites": [["Ba", "4d", 0.2362, 0.1008, 0.25], ["Ge", "4d", 0.1994, 0.8234, 0.25], ["O", "4c", 0.941, 0.25, 0], ["F", "4d", 0.0809, 0.4093, 0.25], ["F", "4d", 0.4902, 0.2689, 0.25], ["F", "8e", 0.321, 0.5837, 0.517]], "relaxed_in": "r²SCAN", "starting_structure": "a guess, made by putting other elements into another crystal's structure, and relaxing or resizing it with learned potentials"}, "ground_state": {"method": "r²SCAN", "program": "dft", "energy_above_hull_meV_per_atom": 0, "magnetic_order": "none"}, "notes_on_the_results": {"notes": ["A separate calculation of its harmonic spectrum, by frozen waves, found no imaginary mode at its own wavevectors."]}, "run_times": {"this_property": ["r²SCAN relaxation in a fixed cell, 6 runs (28 atoms, 100 k-points): from 16 s (3 steps) to 33 s (6 steps) on 16 vCPUs (AMD EPYC), summing to 2.3 min.", "r²SCAN DFPT Γ-point phonons with their ground state, 3 runs (28 atoms, 36 k-points): 42 to 98 s each on 16 vCPUs, summing to 3.4 min.", "Together these used 91 vCPU-minutes."]}}